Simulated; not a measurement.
{"formula": "Ag3TaF8", "space_group": "C2/c", "property": "spin–orbit splittings at the band edges", "method": {"name": "r²SCAN with spin–orbit coupling", "program": "dft", "known_error": "In our tests on 11 semiconductors with no atom heavier than tellurium, r²SCAN's split-off energies were typically 5% under the measured ones (in Carrier and Wei, arXiv:cond-mat/0403409), while its gaps are usually too narrow, and its spin splittings have had only one test against measurement (Sakano et al., arXiv:1205.3005)."}, "notes": ["The bands, and so the gap, were made self-consistent with spin–orbit coupling, with no atom moved.", "The crystal has an inversion, which with time reversal keeps every level twofold, so no band's spins are split.", "The remaining notes are on the crystal's structure and ground state.", "r²SCAN puts Cu's and Ag's filled d levels too high, so such a compound's gap is typically 1 to 2 eV too narrow, and can close."], "values": {"r²SCAN_gap_without_the_coupling_eV": 2.67, "r²SCAN_gap_with_the_coupling_eV": 2.6, "valence_top_at": "Γ", "conduction_bottom_at": "Γ", "valence_spin_splitting_meV": 0, "valence_spin_splitting_coefficient_α_eV_Å": 0, "conduction_spin_splitting_meV": 0, "conduction_spin_splitting_coefficient_α_eV_Å": 0}, "structure": {"cell": {"a": 11.876, "b": 5.303, "c": 11.787, "beta": 117.79}, "sites": [["Ag", "4c", 0.25, 0.25, 0], ["Ag", "8f", 0.1394, 0.2176, 0.5912], ["Ta", "4e", 0, 0.3478, 0.25], ["F", "8f", 0.0501, 0.4404, 0.9104], ["F", "8f", 0.0659, 0.1473, 0.1534], ["F", "8f", 0.1501, 0.1544, 0.384], ["F", "8f", 0.1532, 0.4434, 0.7778]], "relaxed_in": "r²SCAN", "starting_structure": "a guess, made by putting other elements into another crystal's structure, and relaxing or resizing it with learned potentials"}, "ground_state": {"method": "r²SCAN", "program": "dft", "energy_above_hull_meV_per_atom": 0, "magnetic_order": "none"}, "notes_on_the_results": {"notes": ["Without the coupling, neither edge is a threefold level that lies clear of the other bands, so no split-off energy is given."]}, "run_times": {"this_property": ["r²SCAN+SOC single point with band energies (24 atoms, 30 k-points, with a search for the band edges over many further k-points): 31 s on 16 vCPUs (AMD EPYC)."]}}